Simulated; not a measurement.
{"formula": "Ba3CaO4", "space_group": "Amm2", "property": "surface energy and band edges", "of": {"face": "(0 1 0)", "termination": "half a plane of Ba, with O at 0.23 Å beneath it as cut"}, "method": {"name": "r²SCAN on a slab, with HSE06 for the band edges that are marked so", "program": "dft", "known_error": "In our tests on ten faces, ionisation energies were on average 0.4 eV off in HSE06 and 0.8 in r²SCAN, and up to 1.1 and 1.7 too low (MgO), and seven faces' affinities 0.3 and 0.4 eV off on average, and up to 0.9 and 1.2; the surface energy is untested."}, "notes": ["Those differ slightly, which adds to the error of any difference between the runs, and can by itself fail a check.", "The cut leaves half of one plane on each side, and a face that ends in a whole plane can have very different values.", "The cut breaks 14.5 Ba–O (2.70 to 2.75 Å) bonds per nm², for the two new faces together.", "The slab is bare and stoichiometric. A learned potential (PET-OMat) chose its cut and starting positions, from which r²SCAN relaxed it, with its middle held. A reconstruction may have been missed.", "The remaining notes are on the crystal's structure and ground state.", "The gap in r²SCAN is typically 20 to 30% too narrow, by our tests."], "caution": "Some of these results are doubtful; see the notes after them.", "structure": {"cell": {"a": 5.317, "b": 7.775, "c": 7.768}, "sites": [["Ba", "2a", 0, 0, 0], ["Ba", "4e", 0.5, 0.2499, 0.246], ["Ca", "2a", 0, 0, 0.4725], ["O", "2b", 0.5, 0, 0.5049], ["O", "2b", 0.5, 0, 0.9955], ["O", "4d", 0, 0.2205, 0.2879]], "relaxed_in": "r²SCAN", "starting_structure": "a calculated one from the Open Quantum Materials Database", "slab": {"atoms": 40, "thickness_A": 19.4, "surface_cell": {"a": 5.32, "b": 7.77, "gamma": 90.0}}}, "values": {"surface_energy_J_per_m2": 0.51, "ionisation_energy_eV": 2.77, "electron_affinity_eV": -0.02, "ionisation_energy_hse06_eV": 3.38, "electron_affinity_hse06_eV": -0.37, "tensile_surface_stress_averaged_over_directions_N_per_m": 0.6, "outer_atoms_move_out_from_slab_middle_A": {"Ba": -0.26}}, "ground_state": {"method": "r²SCAN", "program": "dft", "energy_above_hull_meV_per_atom": 103, "magnetic_order": "none"}, "notes_on_the_results": {"notes": ["The surface energy isn't converged with thickness: a thinner slab gives 0.57 J/m².", "Relaxed in a learned potential, the crystal itself gains a little by distorting, which may have lowered this surface energy by up to 0.03 J/m².", "The slab's lowest empty level lies 0.6 eV below the crystal's conduction band. It isn't counted as a state of the face, since it is bound by under 0.7 eV, if at all, and so probably spreads into the vacuum.", "The surface stress isn't converged with thickness: a thinner slab gives 0.8 N/m."]}, "run_times": {"this_property": ["The learned potential PET-OMat, first guess at the structure, which DFT may not use (8 atoms): 9 s on 4 vCPUs (AMD EPYC).", "The learned potential PET-OMat, screening and relaxations of candidate slabs, 4 runs (at most 128 atoms): from 62 s (1 face) to 4.8 min (12 faces) on 16 vCPUs (AMD EPYC), summing to 10 min.", "r²SCAN single point, 6 runs: from 6 s (8 atoms, 80 k-points) to 94 s (8 atoms, 1,485 k-points) on 4 vCPUs, summing to 4.9 min.", "r²SCAN single point, 4 runs (cell with vacuum): from 28 s (40 atoms, 12 k-points) to 7.3 min (64 atoms, 55 k-points) on 16 vCPUs (Intel Xeon), summing to 12 min.", "r²SCAN single point (64 atoms, 8 k-points, cell with vacuum): 4 s on one H100 GPU.", "r²SCAN single point, 6 runs: from 5 s (8 atoms, 80 k-points) to 72 s (24 atoms, 12 k-points, cell with vacuum) on 4 vCPUs, summing to 3.0 min.", "r²SCAN relaxation in a fixed cell, 2 runs (24 atoms, cell with vacuum): 28 s (9 k-points, 7 steps) and 40 s (12 k-points, 4 steps) on 4 vCPUs.", "r²SCAN relaxation in a fixed cell (32 atoms, 9 k-points, cell with vacuum, 9 steps): 77 s on 4 vCPUs (Intel Xeon Platinum 8488C).", "r²SCAN relaxation in a fixed cell (40 atoms, 12 k-points, cell with vacuum, 8 steps): 37 s on 16 vCPUs (Intel Xeon).", "r²SCAN single point with band energies, 2 runs (cell with vacuum): 46 s (32 atoms, 16 k-points, bands at 24 k-points) and 54 s (40 atoms, 12 k-points, bands at 22 k-points) on 16 vCPUs (Intel Xeon).", "r²SCAN single point with band energies (8 atoms, 54 k-points, bands at 1 k-point): 7 s on 4 vCPUs (Intel Xeon 6975P-C).", "HSE06 single point with band energies (8 atoms, 54 k-points, bands at 1 k-point): 10 s on 16 vCPUs (Intel Xeon).", "HSE06 single point, 2 runs (24 atoms, cell with vacuum): 36 s (9 k-points) and 46 s (6 k-points) on 16 vCPUs (Intel Xeon).", "r²SCAN single point (32 atoms, 16 k-points, cell with vacuum): 97 s on 4 vCPUs (AMD EPYC 9R45).", "r²SCAN single point, 3 runs (32 atoms, cell with vacuum): from 37 s (16 k-points) to 3.7 min (110 k-points) on 16 vCPUs, summing to 6.1 min.", "Together these used 9.4 vCPU-hours and 4 s of an H100.", "These runs were for 6 cuts of its faces together."]}}